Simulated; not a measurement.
{"formula": "Ta3Ga7", "space_group": "C2/m", "property": "optical response and colour of a metal", "method": {"name": "r²SCAN", "program": "dft", "known_error": "In our tests on 21 metals, its reflectance near 633 nm missed the measured one by 4 percentage points in the median, but by 19 to 28 in copper, TiN and AuAl₂, and in an earlier test by 38 in VN."}, "notes": ["The spectrum is that of independent particles, without local fields or spin–orbit coupling. The free electrons' damping isn't calculated, but taken as 0.1 eV. The transitions between bands are smeared by 0.1 eV, and their lifetimes, which would smooth peaks and dips, are left out.", "A reflectance is a flat surface's at normal incidence, and the colour is that of its mirror reflection in daylight. They and ε are means over polarisations. The film is free-standing and has that mean ε, and the sunlight is AM1.5G. The sphere is far smaller than the wavelength, and a value for a range is a mean over photon energy.", "The lowest plasmon is taken as the first energy at which ε₁ rises through zero with an ε₂ under 2, or under 5 if that zero is sharp. The strongest peak of energy loss can lie far higher. Over 8 eV ε₁ often grazes zero, so the plasmon can be many eV wide, and another zero could have counted. Its energy hasn't been tested against measurement."], "structure": {"cell": {"a": 14.435, "b": 3.791, "c": 5.817, "beta": 96.85}, "sites": [["Ta", "2a", 0, 0, 0], ["Ta", "4i", 0.1899, 0, 0.6149], ["Ga", "2c", 0, 0, 0.5], ["Ga", "4i", 0.205, 0, 0.1048], ["Ga", "4i", 0.392, 0, 0.7016], ["Ga", "4i", 0.4083, 0, 0.2053]], "relaxed_in": "r²SCAN", "starting_structure": "a calculated one from the Alexandria database"}, "values": {"unscreened_plasma_energy_of_free_electrons_eV": 3.3, "least_unscreened_plasma_energy_over_polarisations_eV": 2.93, "polarisation_of_plasmon_and_onset": "in the direction in which the crystal conducts best", "lowest_plasmon_eV": 17.69, "interband_onset_eV": null, "reflectance_percent": {"450 nm": 52, "550 nm": 53, "633 nm": 53, "650 nm": 53}, "permittivity_at_633_nm": {"ε1": 5.2, "ε2": 23}, "interband_ε2": {"0.5 eV": 78, "0.75 eV": 48, "1 eV": 40, "1.25 eV": 35, "1.5 eV": 29, "2 eV": 23, "3 eV": 20, "5 eV": 15}, "colour_CIELAB": {"L*": 78, "a*": -1, "b*": 1, "C*": 1}, "sunlight_absorbed_by_an_opaque_piece_percent": 42, "daylight_through_a_10_nm_film_percent": 19, "width_of_hyperbolic_range_eV": 0.0, "absorption_of_a_small_sphere_in_water_um2_per_um3": {"400 to 700 nm": 11, "700 to 1350 nm": 4.3}, "mean_interband_ε2_from_800_to_2500_nm": 43}, "ground_state": {"method": "r²SCAN", "program": "dft", "energy_above_hull_meV_per_atom": 112, "magnetic_order": "none"}, "notes_on_the_results": {"notes": ["The free electrons' plasma energy is 3.30 eV (3.7 at 12° from a, 3.2 along b and 2.9 at 19° from c). The plasmon is given for light polarised in the direction in which the crystal conducts best. That polarisation's ε₁ first rises through zero at 1.64 eV, but with an ε₂ of 20 that is too damped to count as a plasmon. The lowest zero that is sharp, or has little loss, is the plasmon at 17.69 eV.", "For light polarised in the direction in which the crystal conducts best, the ε₂ of the transitions between bands is already over 1 at 0.3 eV, the lowest energy that is looked at, so no onset is given. A clear window, in which it stays under 1 just above the plasmon, is looked for only where the plasmon lies under 5 eV.", "At 633 nm, depending on the polarisation, the reflectance runs from 49 to 55%, a contrast of 6 points.", "The absorption of a small sphere of it in water has no strong, clear peak between 0.5 and 5 eV, but rises to 36 μm² per μm³ by 5 eV. The sphere's plasmon needs ε₁ near −3.5 and a small ε₂.", "From 3.14 eV to 4.35 eV, ε₁ is negative for one polarisation and positive for another, and that is the widest of several such stretches. But to count as hyperbolic it has to be larger in size than ε₂ in both, and no such range is 0.05 eV wide. Within that stretch it comes nearest at 3.71 eV, where ε is −3.0 + 19i at 33° from c and 2.8 + 18i along b."]}, "run_times": {"this_property": ["r²SCAN single point with independent-particle optics (10 atoms, 450 k-points, 225-point k-mesh for the optics, 130 bands, k·p interpolation between the k-points): 30 s on 16 vCPUs (AMD EPYC)."]}}